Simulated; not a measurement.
{"formula": "TaV2O6", "space_group": "P1", "property": "electronic permittivity and Born charges", "method": {"name": "HSE06 perturbation theory, with the ions held, on the structure from r²SCAN+U (U = 1 eV on V), in its magnetic order", "program": "dft", "known_error": "In our tests of HSE06 on 15 magnetic insulators, beside four in which it gave no value or didn't finish, the electronic permittivity was typically 6% from the measured one, and no crystal's mean error was much over 10%, except in two compounds of Eu, whose values were 20 and 51% too high."}, "notes": ["The indices and the reflectance, at normal incidence, hold well below the gap and above the vibrations, and the polarisability is by Clausius and Mossotti's relation. A single permittivity is a mean over directions, and the single index and the reflectance follow from the mean electronic permittivity. The principal indices are listed lowest first, and the birefringence is their spread.", "Tensors have x along a and y in the plane of a and b, and a Born tensor is that of the atom at its site's listed position, with a row for each direction of the field. An element's sites are numbered in the structure's order.", "The structure's stability wasn't tested in HSE06.", "The values leave out spin–orbit coupling.", "The remaining notes are on the crystal's structure and ground state.", "In our tests on oxides, the gap in r²SCAN with a U missed measured ones by 0.5 eV on average, and was about as often too wide as too narrow.", "r²SCAN+U can choose the wrong magnetic order, or give one to a crystal that really has none."], "caution": "Some of these results are doubtful; see the notes after them.", "values": {"electronic_permittivity": 5.08, "refractive_index": 2.25, "principal_refractive_indices": [2.17, 2.256, 2.335], "birefringence": 0.165, "reflectance_below_the_gap": 0.149, "electronic_polarisability_Å3_per_formula_unit": 14.1, "electronic_permittivity_tensor": [[5.26, -0.2, 0.25], [-0.2, 4.97, 0.1], [0.25, 0.1, 5.02]], "born_charges_e": [{"site": "Ta", "mean": 6.27, "tensor": [[5.99, 0.64, 0.59], [0.58, 5.3, -0.83], [0.76, 0.17, 7.52]]}, {"site": "V1", "mean": 3.66, "tensor": [[3.85, -0.71, -0.11], [-0.18, 4.14, 0.25], [-0.12, 0.11, 2.99]]}, {"site": "V2", "mean": 5.24, "tensor": [[6.34, -0.07, 0.43], [-0.78, 4.85, 0.61], [0.42, -0.01, 4.53]]}, {"site": "O1", "mean": -2.61, "tensor": [[-1.16, 0.01, 0.37], [-0.17, -3.05, 1.31], [0.55, 0.91, -3.6]]}, {"site": "O2", "mean": -2.62, "tensor": [[-1.15, 0.47, -0.33], [0.44, -3.22, 0.54], [-0.33, 1.14, -3.49]]}, {"site": "O3", "mean": -2.35, "tensor": [[-3.83, 0.32, 0.2], [0.4, -1.41, -0.46], [0.14, -0.63, -1.8]]}, {"site": "O4", "mean": -2.57, "tensor": [[-5.01, 0.41, -0.26], [0.71, -1.57, 0.18], [-0.3, 0.32, -1.13]]}, {"site": "O5", "mean": -2.49, "tensor": [[-3.47, -0.09, -0.13], [-0.02, -2.04, -0.14], [-0.12, 0.05, -1.97]]}, {"site": "O6", "mean": -2.53, "tensor": [[-1.56, -0.98, -0.76], [-0.96, -2.98, -1.46], [-1.0, -2.05, -3.05]]}]}, "structure": {"cell": {"a": 3.708, "b": 5.089, "c": 6.14, "alpha": 68.16, "beta": 79.1, "gamma": 73.69}, "sites": [["Ta", "1a", 0, 0, 0], ["V", "1a", 0.3345, 0.2139, 0.3706], ["V", "1a", 0.9623, 0.6925, 0.5636], ["O", "1a", 0.1171, 0.277, 0.6828], ["O", "1a", 0.1724, 0.6302, 0.2612], ["O", "1a", 0.4692, 0.1346, 0.052], ["O", "1a", 0.4871, 0.7583, 0.5433], ["O", "1a", 0.8872, 0.1132, 0.3366], ["O", "1a", 0.9274, 0.7621, 0.8555]], "relaxed_in": "r²SCAN+U (U = 1 eV on V)", "starting_structure": "a calculated one from the Alexandria database"}, "ground_state": {"method": "r²SCAN+U", "program": "dft", "energy_above_hull_meV_per_atom": 87, "magnetic_order": "antiferromagnetic"}, "notes_on_the_results": {"notes": ["Where the gap without exact exchange is narrow or closed, as it is here, HSE06's electronic permittivity can be far off.", "The remaining notes are on the crystal's structure and ground state.", "Another structure of this formula, one from Alexandria in space group Pmn2_1, lies 75 meV per atom below the crystal."]}, "run_times": {"this_property": ["HSE06 single point (18 atoms, 45 k-points, spin-polarised): 7.0 min on 16 vCPUs (Intel Xeon).", "HSE06 DFPT permittivity and Born charges with their ground state (18 atoms, 45 k-points, further k-points of its own for the field's response, spin-polarised): 6.5 min on 32 vCPUs (Intel Xeon).", "Together these used 5.4 vCPU-hours."]}}